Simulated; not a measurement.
{"film": "amorphous ZnSnO₃", "guest": "Rh", "charge": "+3", "method": "Plane-wave PAW DFT in our DFT code, at Γ, in fixed periodic cells with one added atom of the guest. Many starts were proposed by a learned potential, and r²SCAN found every structure here, with a cutoff of 330 eV, coarse grids and a held total spin. Energies are single points at those structures, with a free spin and the program's search for lower electronic states, in r²SCAN, r²SCAN+rVV10 and PBEsol at 570 eV, and in HSE06 and DD-PBE0 at 510 eV. (The cutoffs are smooth, and the program's warnings quote their upper ends, 10% higher.) Another method may prefer another site, spin or path than r²SCAN's. DD-PBE0 is PBE0 with 1/ε∞ of exact exchange, here 0.24. A full shell with a wide gap was tested for a magnetic state only in r²SCAN. There is no spin–orbit coupling, and no thermal or zero-point term. A cell's highest filled and lowest empty Kohn–Sham levels are given where they lie at the guest, shifted for its images, which can put them outside the gap.", "cells": "The film is modelled by 6 periodic cells, with no surface, which were chosen from 8 for a low energy and a wide gap. First the learned potential PET-MAD-S 1.6 quenched them from the melt at a median rate of about 60 K/ps, with springs to keep hot anions from pairing. r²SCAN, in an earlier build of our DFT code, then aged each by keeping whichever of over 100 local disturbances lowered it, and r²SCAN+rVV10 relaxed it to zero stress. This record uses 2 of them.", "check_against_measurements": "This film and charge haven't been checked. In the method's main check, which it missed, singly charged ions' barriers in SiO₂ and As₂Se₃ were about a quarter too low. Six looser comparisons were from 56% too low to 31% too high, and four disputed or doubtful measurements were missed by factors of 2 to 9.", "known_errors": "Cells' barriers scatter by a median 21% of their mean. A missed chain leaves a barrier too high, and a missed site too low. Searched twice as hard from another seed, 11 barriers under 2.8 eV moved by a mean of 7% (37% at worst). Higher ones are usually too high: 11 moved by a mean of 12% (39% at worst), mostly downwards. The RPA, at r²SCAN's structures, differed from 113 full shells' barriers by a mean of 4%, and VASP's r²SCAN from 14 barriers by 1%. In cells four times as large, 9 barriers at charge +1 moved by a mean of 1.4%, and 3 other saddles weren't found again. Real films have rarer and deeper traps, and other defects, than a few small cells do.", "film_alone": {"atoms_in_a_cell": {"O": 63, "Sn": 21, "Zn": 21}, "density_g_per_cm3": 6.42, "r²SCAN_permittivity_at_Γ_as_a_median_of_three_cells": {"static": 15.03, "optical": 4.12}, "gap_at_Γ_eV": {"r²SCAN": 1.27, "r²SCAN+rVV10": 1.23, "PBEsol": 0.72, "HSE06": 2.41, "DD-PBE0": 3.04}}, "definitions": "A cell's barrier is the highest top on the lowest chain of hops found that takes the guest from its lowest site to a site at least 10 Å away, and counts from the lowest site. The search, in r²SCAN, pulled the guest from the low sites in many directions, ran elastic bands between some of them, converged the saddles that mattered, and relaxed to both sides of each. The other methods were run only at the first site and r²SCAN's one or two highest tops, so they can miss their own highest. It's that atom's own barrier, with no field and no other defect. The charge is the whole cell's, and the barrier has no correction for its images. The film's strain energy is that of its atoms as they stand, with the guest taken away, over the untouched film. Its lasting change compares the last site with the first, each emptied and relaxed. Two of the film's atoms count as bonded up to 0.33 Å over their covalent radii's sum, unless both are Si, Ge, B or P and they share two or more N, O or C neighbours. A bond is listed as broken or made only if their distance also changes by over 0.5 Å, and a metal's contacts with metals, Si or Ge aren't listed.", "this_charge's_mean_energy_over_the_stablest_at_mid-gap_eV": {"r²SCAN": 0.0, "HSE06": 0.0}, "mean_barrier_eV": {"r²SCAN": 3.12, "r²SCAN+rVV10": 3.12, "PBEsol": 2.93, "HSE06": 3.34, "DD-PBE0": 3.33}, "methods_spread_percent_of_r²SCAN's": 13, "methods_agree_on_the_cells'_order": true, "rates": {"about": "log₁₀ of the rate a second of such a move, from each method's mean barrier, with an assumed prefactor of 10¹³ a second, no field, and the film and the charge unchanged. An error of 0.2 eV is 1.5 powers of ten at 400 °C.", "100 °C": {"r²SCAN": -29.1, "r²SCAN+rVV10": -29.1, "PBEsol": -26.6, "HSE06": -32.1, "DD-PBE0": -32.0, "r²SCAN's_slowest_and_fastest_cells": [-31.5, -26.7]}, "400 °C": {"r²SCAN": -10.4, "r²SCAN+rVV10": -10.4, "PBEsol": -8.9, "HSE06": -12.0, "DD-PBE0": -11.9, "r²SCAN's_slowest_and_fastest_cells": [-11.7, -9.0]}}, "by_cell": {"cell 1": {"search": "22 paths that a learned potential proposed, 579 pulls and 22 bands met 324 sites and 97 converged saddles, in 27,807 force calls, of which the last 4,977 gained little or nothing. It had gone on from a lower site that was found after it first ended.", "barrier_eV": {"r²SCAN": 2.94, "r²SCAN+rVV10": 2.98, "PBEsol": 2.82, "HSE06": 3.16, "DD-PBE0": 3.16}, "r²SCAN": {"lowest_site": {"film's_bonds_changed": {"broken": {"Zn–O": 5}, "made": {"Zn–O": 6}}, "neighbours_Å": "O 1.98, O 2.00, O 2.02, O 2.03, O 2.06, O 2.39", "guest's_Bader_charge_e": 1.43, "cell's_moment_μB": 0, "highest_filled_level": {"over_the_film's_valence_edge_eV": 0.17, "share_on_the_guest": 0.53}, "film's_strain_energy_eV": 6.43, "atoms_within_3.6_Å_of_the_guest_xyz": "O -1.76 -0.04 -0.92; O 1.50 -0.68 1.12; O -1.08 -1.06 1.34; O 0.72 -1.51 -1.15; O 1.14 1.17 -1.26; O -0.78 1.72 1.46; Zn -2.37 -1.74 -0.03; Sn 0.44 -2.06 2.21; Zn -1.91 0.33 2.75; O 2.24 2.15 1.32; Zn 0.47 2.16 -2.74; Sn 2.86 2.01 -0.63; Zn 2.20 -0.27 -2.78; Zn 2.17 -2.77 -0.62; Sn -0.28 -2.16 -2.83; Sn 2.87 0.33 2.10"}, "highest_top": {"distance_from_the_lowest_site_Å": 9.6, "film's_bonds_changed_since_then": {"broken": {"Sn–O": 2, "Zn–O": 14}, "made": {"Zn–O": 12, "Sn–O": 4}}, "neighbours_Å": "O 1.83, O 1.94, O 1.99, O 2.03, Zn 2.61", "guest's_Bader_charge_e": 1.21, "cell's_moment_μB": 0.0, "guest's_Hirshfeld_moment_μB": 0.01, "highest_filled_level": {"over_the_film's_valence_edge_eV": -0.03, "share_on_the_guest": 0.53}, "film's_strain_energy_eV": 5.9, "atoms_within_3.6_Å_of_the_guest_xyz": "O -1.14 1.01 1.02; O 1.94 -0.06 -0.06; O 0.19 -0.29 -1.96; O -0.18 -1.26 1.58; Zn 1.26 -1.96 -1.18; O -2.62 -0.58 -0.60; O 1.05 2.69 -0.49; Zn -1.11 2.71 -0.11; Sn -1.83 -0.07 -2.38; Sn -1.83 -0.33 2.44; Zn -1.06 -2.93 0.67; O -1.48 2.11 -1.97; Sn 2.85 1.79 -0.18; O -0.09 -3.26 -0.93; Zn 1.30 -1.94 2.60; Zn 0.48 2.52 -2.38"}, "hops": [{"top_eV": 2.9, "neighbours_at_the_top_Å": "O 1.89, O 1.91, O 2.11, O 2.30, O 2.32, Zn 2.40", "next_site_eV": 1.62, "neighbours_there_Å": "O 1.97, O 1.98, O 2.01, O 2.02, O 2.22, O 2.29", "guest_moves_Å": 2.8, "film's_largest_move_Å": 3.6, "lesser_sites_passed": 6}, {"top_eV": 2.87, "neighbours_at_the_top_Å": "O 1.86, O 1.91, O 2.05, O 2.08, O 2.57, Zn 3.11", "next_site_eV": 1.55, "neighbours_there_Å": "O 2.00, O 2.00, O 2.01, O 2.03, O 2.06, O 2.19", "guest_moves_Å": 2.3, "film's_largest_move_Å": 1.0, "lesser_sites_passed": 5}, {"top_eV": 2.49, "neighbours_at_the_top_Å": "O 1.97, O 2.00, O 2.01, O 2.13, O 2.13, Zn 2.56, O 2.59", "next_site_eV": 0.43, "neighbours_there_Å": "O 2.00, O 2.02, O 2.04, O 2.05, O 2.05, O 2.09, Zn 2.53", "guest_moves_Å": 1.5, "film's_largest_move_Å": 1.1, "lesser_sites_passed": 1}, {"top_eV": 1.81, "top_is": "the highest point of a pull or a band, as no saddle converged", "neighbours_at_the_top_Å": "O 2.00, O 2.01, O 2.03, O 2.06, O 2.08, O 2.10, Sn 2.43", "next_site_eV": 0.43, "neighbours_there_Å": "O 2.00, O 2.00, O 2.06, O 2.08, O 2.08, O 2.09", "guest_moves_Å": 0.1, "film's_largest_move_Å": 0.8}, {"top_eV": 1.91, "neighbours_at_the_top_Å": "O 1.90, O 1.97, O 1.99, O 2.08, O 2.42, Zn 2.48", "next_site_eV": 0.52, "neighbours_there_Å": "O 1.94, O 1.98, O 2.06, O 2.09, O 2.12", "guest_moves_Å": 1.1, "film's_largest_move_Å": 2.5, "lesser_sites_passed": 2}, {"top_eV": 2.94, "neighbours_at_the_top_Å": "O 1.83, O 1.94, O 1.99, O 2.03, Zn 2.61", "next_site_eV": 2.62, "neighbours_there_Å": "O 1.93, O 2.00, O 2.02, O 2.06, O 2.23, O 2.46, Zn 2.53", "guest_moves_Å": 4.5, "film's_largest_move_Å": 1.8, "lesser_sites_passed": 7}], "film's_bonds_changed_at_the_end": {"broken": {"Sn–O": 2, "Zn–O": 14}, "made": {"Zn–O": 12, "Sn–O": 4}}, "lasting_change_in_the_film_eV": -1.64}}, "cell 2": {"search": "17 paths that a learned potential proposed, 1194 pulls and 54 bands met 913 sites and 179 converged saddles, in 74,108 force calls, of which the last 7,587 gained little or nothing. It had gone on from a lower site that was found after it first ended.", "barrier_eV": {"r²SCAN": 3.29, "r²SCAN+rVV10": 3.26, "PBEsol": 3.04, "HSE06": 3.53, "DD-PBE0": 3.51}, "r²SCAN": {"lowest_site": {"film's_bonds_changed": {"broken": {"Zn–O": 18, "Sn–O": 4}, "made": {"Sn–O": 5, "Zn–O": 20}}, "neighbours_Å": "O 1.97, O 1.99, O 2.03, O 2.04, O 2.09, O 2.21", "guest's_Bader_charge_e": 1.33, "cell's_moment_μB": 0, "highest_filled_level": {"over_the_film's_valence_edge_eV": -0.01, "share_on_the_guest": 0.61}, "film's_strain_energy_eV": 4.74, "atoms_within_3.6_Å_of_the_guest_xyz": "O 1.63 -0.91 -0.63; O 1.40 1.11 0.88; O 0.25 -1.13 1.67; O -1.09 -1.27 -1.17; O -1.81 0.63 0.83; O -0.31 1.30 -1.75; Zn 2.20 -0.63 1.33; Zn -2.63 -1.06 0.09; Zn 0.70 -2.43 -1.48; Sn -1.91 2.21 -0.49; Zn 2.70 0.52 -1.33; Sn -1.40 -0.14 -2.90; O -0.59 3.16 0.75; Sn 0.86 2.55 2.13; Zn -0.05 -3.14 1.50; Sn -0.52 -0.57 3.46; O -2.01 -2.59 1.40"}, "highest_top": {"distance_from_the_lowest_site_Å": 10.0, "film's_bonds_changed_since_then": {"broken": {"Zn–O": 23, "Sn–O": 5}, "made": {"Zn–O": 22, "Sn–O": 6}}, "neighbours_Å": "O 2.00, O 2.00, O 2.04, O 2.08, O 2.22, O 2.67", "guest's_Bader_charge_e": 1.34, "cell's_moment_μB": 0, "highest_filled_level": {"over_the_film's_valence_edge_eV": -0.24, "share_on_the_guest": 0.4}, "film's_strain_energy_eV": 7.88, "atoms_within_3.6_Å_of_the_guest_xyz": "O 0.50 -0.60 -1.84; O 1.64 -1.08 0.36; O 0.90 1.77 -0.45; O -1.65 1.20 -0.40; O -0.90 -1.92 0.64; O 0.19 1.50 2.20; Zn 0.89 -2.90 0.85; Sn -0.70 2.76 -1.36; Zn 3.02 0.21 0.91; Zn 2.05 -1.90 -1.55; Zn 2.13 1.19 -2.07; O -1.97 -0.22 2.56; Sn -0.03 -0.08 3.35; Sn 1.05 3.07 1.24; O 0.40 1.83 -3.03; Sn -2.93 1.70 1.11"}, "hops": [{"top_eV": 2.98, "neighbours_at_the_top_Å": "O 1.95, O 1.96, O 2.04, O 2.07, O 2.26, O 2.26", "next_site_eV": 0.51, "neighbours_there_Å": "O 2.01, O 2.02, O 2.05, O 2.07, O 2.12, O 2.14, Zn 2.67", "guest_moves_Å": 4.0, "film's_largest_move_Å": 3.5, "lesser_sites_passed": 10}, {"top_eV": 1.75, "neighbours_at_the_top_Å": "O 1.89, O 1.93, O 2.03, O 2.06", "next_site_eV": 0.55, "neighbours_there_Å": "O 2.01, O 2.04, O 2.06, O 2.10, O 2.12, O 2.29", "guest_moves_Å": 2.2, "film's_largest_move_Å": 1.8, "lesser_sites_passed": 6}, {"top_eV": 2.79, "neighbours_at_the_top_Å": "O 1.97, O 2.00, O 2.07, O 2.10, O 2.29, O 2.44", "next_site_eV": 0.67, "neighbours_there_Å": "O 1.99, O 2.01, O 2.03, O 2.04, O 2.10, O 2.25", "guest_moves_Å": 1.7, "film's_largest_move_Å": 1.8}, {"top_eV": 2.52, "neighbours_at_the_top_Å": "O 1.85, O 1.94, O 2.02, O 2.07, O 2.42, O 2.51, Zn 2.61", "next_site_eV": 0.68, "neighbours_there_Å": "O 2.02, O 2.02, O 2.03, O 2.03, O 2.09, O 2.15", "guest_moves_Å": 1.2, "film's_largest_move_Å": 1.5, "lesser_sites_passed": 2}, {"top_eV": 2.74, "neighbours_at_the_top_Å": "O 1.94, O 1.95, O 2.01, O 2.08, O 2.47, O 2.58, Zn 2.59", "next_site_eV": 1.28, "neighbours_there_Å": "O 1.97, O 2.01, O 2.06, O 2.08, O 2.09, O 2.15", "guest_moves_Å": 1.3, "film's_largest_move_Å": 1.3, "lesser_sites_passed": 1}, {"top_eV": 3.29, "neighbours_at_the_top_Å": "O 2.00, O 2.00, O 2.04, O 2.08, O 2.22, O 2.67", "next_site_eV": 2.95, "neighbours_there_Å": "O 2.00, O 2.02, O 2.03, O 2.08, O 2.08, O 2.24", "guest_moves_Å": 1.3, "film's_largest_move_Å": 1.9, "lesser_sites_passed": 1}], "film's_bonds_changed_at_the_end": {"broken": {"Zn–O": 23, "Sn–O": 6}, "made": {"Zn–O": 23, "Sn–O": 6}}, "lasting_change_in_the_film_eV": 2.25}}}, "doubts": ["Some of these results are doubtful; see the notes after them."], "notes_on_the_results": {"doubts": ["In cell 2 the guest leaves the film damaged, so a lower way probably exists, which may be a collective one."]}, "run_times": ["further relaxations at one charge, in r²SCAN at the searches' cutoff, in our DFT code, 2 runs (106 atoms): 86 to 102 s each on one H100.", "a stretch of the search for hops, in r²SCAN at the searches' cutoff, in our DFT code, 11 runs (106 atoms): 347 to 1,925 s each on one H100.", "searches for saddles and their ends with a learned potential, and not DFT, 8 runs (106 atoms): 388 to 790 s each on one shared H100.", "saddles from proposed paths, in r²SCAN at the searches' cutoff, in our DFT code, 4 runs (106 atoms): 166 to 364 s each on one H100.", "bands that could complete a lower chain, in r²SCAN at the searches' cutoff, in our DFT code, 4 runs (106 atoms): 25 to 93 s each on one H100.", "relaxations of the film with the guest taken out, in r²SCAN at the searches' cutoff, in our DFT code, 4 runs (105 atoms): 266 to 778 s each on 4 vCPUs (AMD EPYC, AMD EPYC 9755).", "single points in r²SCAN, with the search for lower states, in our DFT code, 10 runs (105 to 106 atoms): 107 to 1,460 s each on 8 vCPUs (AMD EPYC 9755).", "single points in r²SCAN, then r²SCAN+rVV10, then PBEsol, with the search for lower states, in our DFT code, 5 runs (106 atoms): 264 to 654 s each on 8 vCPUs (AMD EPYC 9755).", "single points in HSE06, then DD-PBE0, with the search for lower states, in our DFT code, 5 runs (106 atoms): 36 to 54 s each on one H100."]}